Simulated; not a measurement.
{"formula": "(C8H14N2)Cl2", "space_group": "P-1", "property": "spin–orbit splittings at the band edges", "method": {"name": "r²SCAN with spin–orbit coupling", "program": "dft", "known_error": "In our tests on 11 semiconductors with no atom heavier than tellurium, r²SCAN's split-off energies were typically 5% under the measured ones (in Carrier and Wei, arXiv:cond-mat/0403409), while its gaps are usually too narrow, and its spin splittings have had only one test against measurement (Sakano et al., arXiv:1205.3005)."}, "notes": ["The bands, and so the gap, were made self-consistent with spin–orbit coupling, with no atom moved.", "The crystal has an inversion, which with time reversal keeps every level twofold, so no band's spins are split.", "Coordinates of k are in the reciprocal axes of the conventional cell.", "The remaining notes are on the crystal's structure and ground state.", "In a crystal of molecules, the gap in r²SCAN+rVV10 was typically 35 to 45% narrower than by G₀W₀ in our tests."], "structure": {"cell": {"a": 4.233, "b": 5.735, "c": 10.189, "alpha": 101.61, "beta": 99.43, "gamma": 95.65}, "sites": [["C", "2i", 0.0579, 0.2428, 0.0627], ["C", "2i", 0.1115, 0.9182, 0.8792], ["C", "2i", 0.1682, 0.1615, 0.9428], ["C", "2i", 0.237, 0.8329, 0.751], ["H", "2i", 0.0925, 0.7801, 0.5398], ["H", "2i", 0.1056, 0.4318, 0.113], ["H", "2i", 0.1222, 0.0332, 0.3727], ["H", "2i", 0.1878, 0.3336, 0.3847], ["H", "2i", 0.302, 0.2866, 0.898], ["H", "2i", 0.3132, 0.6555, 0.7454], ["H", "2i", 0.4378, 0.9612, 0.744], ["N", "2i", 0.0136, 0.1878, 0.3742], ["Cl", "2i", 0.3562, 0.7061, 0.3768]], "relaxed_in": "r²SCAN+rVV10", "starting_structure": "a measured one from the Crystallography Open Database"}, "values": {"r²SCAN_gap_without_the_coupling_eV": 4.19, "r²SCAN_gap_with_the_coupling_eV": 4.19, "valence_top_at": "zone-boundary point k = (0.5, 0, 0)", "conduction_bottom_at": "zone-boundary point k = (0, 0.5, 0)", "valence_spin_splitting_meV": 0, "valence_spin_splitting_coefficient_α_eV_Å": 0, "conduction_spin_splitting_meV": 0, "conduction_spin_splitting_coefficient_α_eV_Å": 0}, "ground_state": {"method": "r²SCAN+rVV10", "program": "dft", "energy_above_hull_meV_per_atom": 112, "magnetic_order": "none"}, "notes_on_the_results": {"notes": ["Without the coupling, neither edge is a threefold level that lies clear of the other bands, so no split-off energy is given."]}, "run_times": {"this_property": ["r²SCAN single point (26 atoms, 40 k-points): 7 s on 4 vCPUs (AMD EPYC).", "r²SCAN single point (26 atoms, 162 k-points): 10 s on 16 vCPUs (AMD EPYC).", "r²SCAN single point with band energies, 3 runs (26 atoms, 40 k-points): from 5 s (bands at 37 k-points) to 8 s (bands at 136 k-points) on 16 vCPUs (AMD EPYC), summing to 19 s.", "r²SCAN+SOC single point with band energies (26 atoms, 40 k-points, with a search for the band edges over many further k-points): 11 s on 16 vCPUs (AMD EPYC).", "Together these used 11 vCPU-minutes."]}}